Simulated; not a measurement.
{"formula": "CuMgF4", "space_group": "I4/mcm", "property": "lattice thermal conductivity", "of": {"temperature_K": 300}, "method": {"name": "harmonic phonons by finite displacements in r²SCAN", "program": "Our DFT code for the forces and phonopy 4.13 for the interpolation, with our own scripts for the force constants and sums", "known_error": "In our tests of r²SCAN, 11 of 136 crystals with a measured structure had an imaginary mode, and in 7 crystals whose lowest mode was at 20i to 73i cm⁻¹, VASP's lay within 9 cm⁻¹ of it."}, "notes": ["Wavevectors q are in the reciprocal axes of the conventional cell.", "The remaining notes are on the crystal's structure and ground state.", "r²SCAN can choose the wrong magnetic order, or give one to a crystal that really has none."], "caution": "The crystal's structure or ground state is in some doubt; see the notes after the results.", "structure": {"cell": {"a": 5.015, "c": 9.913}, "sites": [["Cu", "4d", 0, 0.5, 0], ["Mg", "4a", 0, 0, 0.25], ["F", "16l", 0.1908, 0.6908, 0.1343]], "relaxed_in": "r²SCAN", "starting_structure": "a calculated one from the Materials Project"}, "values": {"conductivity_W_per_m_K": null}, "ground_state": {"method": "r²SCAN", "program": "our DFT code", "energy_above_hull_meV_per_atom": 77, "magnetic_order": "antiferromagnetic"}, "notes_on_the_results": {"notes": ["No conductivity was calculated, since the Boltzmann equation needs every phonon to be real.", "There are imaginary modes at 1 of the 5 wavevectors that were calculated. The lowest calculated mode is 31i cm⁻¹ at q = (1/8, 1/8, 0). It has 58% of its kinetic energy on F and 32% on Cu, and moves the atoms mostly perpendicular to c. So the crystal would distort at 0 K, unless zero-point motion prevents it. Heat can make such a structure stable, which harmonic phonons can't show.", "The remaining notes are on the crystal's structure and ground state.", "Without a U, the gap in r²SCAN of a compound with moments on an open d shell can be several times too narrow."]}, "run_times": {"this_property": ["Our DFT code, r²SCAN single point (24 atoms, 108 k-points, spin-polarised): 41 s on 4 vCPUs (Intel Xeon).", "Our DFT code, r²SCAN single point, 34 runs (spin-polarised): from 8 s (24 atoms, 144 k-points) to 4.3 min (192 atoms, 18 k-points) on 16 vCPUs, summing to 43 min.", "Our DFT code, PBEsol+U single point, 5 runs (24 atoms, spin-polarised): from 10 s (18 k-points, light settings) to 37 s (144 k-points) on 4 vCPUs (Intel Xeon), summing to 96 s.", "Our DFT code, PBEsol+U search for the lowest filling of the orbitals, 2 runs (24 atoms, 8 k-points, spin-polarised, light settings): 8 to 21 s each on 4 vCPUs (Intel Xeon).", "Our DFT code, PBEsol+U relaxation (24 atoms, 75 k-points, spin-polarised, 5 steps): 7 s on 16 vCPUs (Intel Xeon).", "Our DFT code, PBEsol+U single point with band energies (24 atoms, 144 k-points, bands at 44 k-points, spin-polarised): 20 s on 16 vCPUs (Intel Xeon).", "Our DFT code, PBEsol+U single point with band energies (24 atoms, 144 k-points, bands at 11 k-points, spin-polarised): 35 s on 4 vCPUs (Intel Xeon).", "Our DFT code, PBEsol+U DFPT permittivity and Born charges with their ground state (24 atoms, 75 k-points, further k-points of its own for the field's response, spin-polarised): 27 s on 16 vCPUs (AMD EPYC).", "phonopy, phonon spectrum and thermal properties from given force constants (12 atoms): 4 s on 4 vCPUs (AMD EPYC).", "phonopy, phonon density of states from given force constants (12 atoms): 2 s on 4 vCPUs (AMD EPYC).", "Together these used 12 vCPU-hours."]}}